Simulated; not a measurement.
{"formula": "CsPbScCl6", "space_group": "P312", "property": "relaxed structure and formation energy", "method": {"name": "r²SCAN+rVV10", "program": "dft"}, "notes": ["A learned potential took the relaxation's first steps, and DFT finished it. No distortion of lower symmetry was looked for, except any that an order of spins or orbitals brings, so the crystal may be unstable against one.", "The values with spin–orbit coupling rest on a further run, with no atom moved. All the others leave it out. In our tests on four compounds of Pb, formation energies lay 0.12 eV per atom below measured enthalpies on average without the coupling, and 0.03 below with it.", "The hull is built from a list of measured and predicted phases of these elements, in the same method. Most of those were relaxed by a learned potential and then loosely by DFT, which in a few left the potential's cell as it was.", "In our tests the cohesive energies of 22 transition metals missed by 0.4 eV per atom on average, and a compound carries its elements' errors in proportion.", "Without spin–orbit coupling, which lowers free atoms of Tl, Pb, Bi and Po, the cohesive energy is too high.", "The formation energy is relative to bcc Cs, fcc Pb, hcp Sc (ferromagnetic in r²SCAN+rVV10, unlike the real metal; the moments lower that metal by about 40 meV per Sc atom) and Cl₂ molecules.", "Our list of phases has no other structure of this formula, so none was compared.", "The gap of a halide in r²SCAN+rVV10 is typically 25 to 35% too narrow, by our tests.", "With spin–orbit coupling a gap in r²SCAN+rVV10 is usually too narrow, so it needn't be nearer the real one than the gap without."], "structure": {"cell": {"a": 7.099, "c": 7.287}, "sites": [["Cs", "1a", 0, 0, 0], ["Pb", "1d", "1/3", "2/3", 0.5], ["Sc", "1f", "2/3", "1/3", 0.5], ["Cl", "6l", 0.3917, 0.0399, 0.7018]], "relaxed_in": "r²SCAN+rVV10", "before_relaxation": {"source": "a calculated one from the Alexandria database", "space_group": "P312", "cell": {"a": 7.205, "c": 7.504}, "sites": [["Cs", "1a", 0, 0, 0], ["Pb", "1d", "1/3", "2/3", 0.5], ["Sc", "1f", "2/3", "1/3", 0.5], ["Cl", "6l", 0.3947, 0.0406, 0.6971]]}}, "values": {"formation_energy_eV_per_atom": -2.115, "energy_above_hull_meV_per_atom": 65, "cohesive_energy_eV_per_atom": 3.89, "band_gap_eV": 3.99, "gap_is_direct": false, "least_direct_gap_eV": 4.03, "density_g_per_cm3": 3.12, "volume_Å3_per_atom": 35.33, "magnetic_order": "none", "formation_energy_with_spin_orbit_eV_per_atom": -2.08, "band_gap_with_spin_orbit_eV": 3.8, "least_direct_gap_with_spin_orbit_eV": 3.8, "dimensions_of_bonding": 3, "is_polar": false, "nearest_neighbours_Å": {"Sc–Cl": 2.5, "Pb–Cl": 2.87, "Cs–Cl": 3.43}, "neighbours": {"Cs": "6 Cl at 3.43 Å [CsCl₆ octahedron, angles 84 to 102°]", "Pb": "6 Cl at 2.87 Å [PbCl₆ octahedron, angles 74 to 96°]", "Sc": "6 Cl at 2.50 Å [ScCl₆ octahedron, angles 88 to 95°]", "Cl": "1 Sc at 2.50 Å, 1 Pb at 2.87 Å (Sc–Cl–Pb 99°) and 1 Cs at 3.43 Å"}, "lowest_mixture_of_other_formulas": [{"formula": "Cs3Sc2Cl9", "space_group": "R-3c", "share_of_atoms": 0.518, "formation_energy_eV_per_atom": -2.547, "structure_is_from": "the Materials Project"}, {"formula": "PbCl2", "space_group": "Pnma", "share_of_atoms": 0.333, "formation_energy_eV_per_atom": -1.464, "structure_is_from": "the Materials Project"}, {"formula": "ScCl3", "space_group": "R-3", "share_of_atoms": 0.148, "formation_energy_eV_per_atom": -2.51, "structure_is_from": "the Materials Project"}], "energy_above_that_mixture_meV_per_atom": 65}, "notes_on_the_results": {"notes": ["Through its 6 Cl, Pb shares edges with 3 Sc. Through its 6 Cl, Sc shares edges with 3 Pb. That count leaves out Cs.", "No moments survive from a start with parallel spins.", "The band gap is indirect, from a point near k = (0.33, 0.33, 0.37) to a point near k = (0.17, 0.17, 0.08). The least direct gap lies at a point near k = (0.37, 0.25, 0.37). Here k is in the reciprocal axes of the conventional cell."], "on_the_method": {"known_error": "On compounds with a large volume per atom in our tests, it missed measured formation enthalpies by 0.06 eV per atom and volumes by 1.7% on average. Its competing phases and elements may have used any of our builds. Put on one zero, their energies agreed within 0.13 meV per atom in nine of ten, but about one magnetic run in fifty ended in another state."}}, "run_times": {"relaxation_and_ground_state": ["The learned potential PET-MAD, first guess at the structure, which DFT may not use (9 atoms): 16 s on 4 vCPUs (AMD EPYC).", "r²SCAN+rVV10 single point, 2 runs (9 atoms): 7 s (3×3×3 k-mesh) and 23 s (48 k-points, spin-polarised) on 4 vCPUs (Intel Xeon).", "r²SCAN+rVV10 relaxation (9 atoms, 48 k-points, 7 steps): 33 s on 4 vCPUs (Intel Xeon).", "r²SCAN+rVV10 relaxation (9 atoms, 150 k-points, 2 steps): 11 s on 16 vCPUs (Intel Xeon).", "r²SCAN+rVV10 single point with band energies, 3 runs (9 atoms, 4×4×4 k-mesh): from 15 s (bands at 24 k-points) to 27 s (bands at 35 k-points) on 4 vCPUs (Intel Xeon), summing to 60 s.", "r²SCAN+rVV10+SOC single point with band energies, 2 runs (9 atoms, 3×3×3 k-mesh): 5 s (with a search for the band edges over many further k-points) and 8 s (bands at 12 k-points) on 16 vCPUs.", "Together these used 16 vCPU-minutes."]}}